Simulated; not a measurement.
{"formula": "SrCaAgBi", "space_group": "F-43m", "property": "Seebeck coefficient against doping and temperature", "of": {"carriers": "holes"}, "method": {"name": "Boltzmann equation at a constant relaxation time, on r²SCAN's bands with spin–orbit coupling and without rVV10", "program": "The DFT code and BoltzTraP2 26.3.1", "known_error": "In our tests on six undoped semimetals at 300 K, it had the wrong sign in four, and missed the measured coefficients by 9 to 177 μV/K. In later tests with the DFT code on ScAs and WSi₂, whose bands overlap by over 1 eV, it had the right signs, and missed their small coefficients by up to 7 μV/K. In our tests on 18 doped crystals with gaps under 1 eV in r²SCAN, it missed 76 measured coefficients by 24 μV/K in the median, and nine in ten by under 100."}, "notes": ["BoltzTraP2 interpolated the bands from 481 k-points that symmetry leaves distinct, and misses further points near the edges by about 2 meV.", "Each mass is that of one parabolic band with as many holes and the same conductivity or Seebeck coefficient. Those are of the holes alone, and count the undoped crystal's own among them.", "While one sign of carrier conducts, the coefficient depends on how the relaxation time changes with energy, and not on its length. The second set of values has scattering in proportion to the density of states, which in doped crystals missed measurements by more, nearly always falling short, and sometimes had the wrong sign.", "Doping only moves the Fermi level in the static crystal's bands, which is crude at 10²¹ per cm³. Phonon drag and polarons are left out, and whether the crystal can be so doped or so heated isn't calculated.", "The remaining notes are on the crystal's structure and ground state.", "The ground state's two gaps alone don't show whether spin–orbit coupling has inverted the bands."], "caution": "Some of these results are doubtful; see the notes after them.", "values": {"net_doping_per_cm3": [1e+18, 1e+19, 1e+20, 1e+21], "seebeck_coefficient_microvolt_per_K": {"300 K": [-50, 49, 93, 36], "600 K": [-46, -26, 108, 66], "900 K": [-29, -21, 48, 89]}, "seebeck_coefficient_with_scattering_by_density_of_states_microvolt_per_K": {"300 K": [85, 107, 40, 20], "600 K": [59, 64, 70, 33], "900 K": [54, 55, 65, 47]}, "conductivity_over_relaxation_time_1e18_per_ohm_m_s": {"300 K": [3.4, 3.7, 17, 120], "600 K": [14, 14, 19, 120], "900 K": [30, 30, 32, 110]}, "undoped_seebeck_coefficient_microvolt_per_K": {"300 K": -62, "600 K": -48, "900 K": -30}, "undoped_seebeck_coefficient_with_scattering_by_density_of_states_microvolt_per_K": {"300 K": 80, "600 K": 58, "900 K": 53}, "undoped_conductivity_over_relaxation_time_1e18_per_ohm_m_s": {"300 K": 3.4, "600 K": 14, "900 K": 30}, "undoped_carriers_of_each_sign_per_cm3": {"300 K": 8.8e+18, "600 K": 4.4e+19, "900 K": 1.1e+20}, "fermi_level_below_the_valence_band_top_eV": {"300 K": [-0.01, 0.01, 0.1, 0.35], "600 K": [0.01, 0.02, 0.08, 0.34], "900 K": [0.03, 0.04, 0.07, 0.32]}, "conductivity_mass_in_electron_masses": {"300 K": [0.15, 0.15, 0.17, 0.23], "600 K": [0.18, 0.18, 0.18, 0.24], "900 K": [0.2, 0.2, 0.2, 0.25]}, "seebeck_mass_in_electron_masses": {"300 K": [0.61, 0.61, 0.73, 1.2], "600 K": [0.78, 0.79, 0.86, 1.1], "900 K": [0.94, 0.95, 0.97, 1.1]}, "highest_power_factor_over_relaxation_time_1e10_W_per_m_K2_s": {"300 K": 20, "600 K": 62, "900 K": 94}, "doping_at_that_power_factor_per_cm3": {"300 K": 5e+20, "600 K": 5e+20, "900 K": 7e+20}, "seebeck_coefficient_at_that_power_factor_microvolt_per_K": {"300 K": 53, "600 K": 95, "900 K": 103}, "with_a_coefficient_of_at_least_100_microvolt_per_K": {"highest_power_factor_over_relaxation_time_1e10_W_per_m_K2_s": {"300 K": 14, "600 K": 61}, "doping_at_that_power_factor_per_cm3": {"300 K": 8e+19, "600 K": 4e+20}, "seebeck_coefficient_at_that_power_factor_microvolt_per_K": {"300 K": 101, "600 K": 101}}, "gap_of_these_bands_eV": 0.05}, "structure": {"cell": {"a": 7.789}, "sites": [["Sr", "4a", 0, 0, 0], ["Ca", "4b", 0.5, 0.5, 0.5], ["Ag", "4c", 0.25, 0.25, 0.25], ["Bi", "4d", 0.75, 0.75, 0.75]], "relaxed_in": "r²SCAN+rVV10", "starting_structure": "a calculated one from the Alexandria database"}, "ground_state": {"method": "r²SCAN+rVV10", "program": "dft", "energy_above_hull_meV_per_atom": 102, "magnetic_order": "none"}, "notes_on_the_results": {"notes": ["The undoped crystal's own electrons and holes change the coefficient by 10 μV/K or more up to 10¹⁹ per cm³ at 300 K, up to 10²⁰ at 600 K and up to 10²⁰ at 900 K, and the second set's often at heavier doping and lower temperature too. Those values, of which some even have their sign reversed, hang on the gap, and on giving electrons and holes the same relaxation time. r²SCAN usually makes a gap too narrow. HSE06 gives these bands a gap of 0.05 eV.", "The bands have a gap of 0.05 eV, against a gap of 0.09 eV without spin–orbit coupling. A narrow gap or an overlap can change much with the method, and these results with it.", "Within 0.3 eV of their top, the valence bands have maxima at a point near k = (0.52, 0.5, 0.46) (4 valleys, in one spin–orbit branch). Here k is in the reciprocal axes of the conventional cell. Valleys with a barrier of under 15 meV between them count as one. Where the coupling parts the spins, a valley that is named for a point may lie beside it.", "The undoped values hang on the gap, and the coefficient above all on the assumption that electrons and holes have the same relaxation time. At 300, 600 and 900 K the two sets disagree even in its sign, so the bands alone don't settle it.", "The highest power factor is sought among the dopings of 10¹⁷ to 10²¹ per cm³ that give the coefficient the carriers' own sign, and leave the Fermi level within 0.5 eV of the gap. At 300 and 600 K its coefficient is under 100 μV/K in size, so the carriers' own conduction of heat would leave a poor thermoelectric.", "The remaining notes are on the crystal's structure and ground state.", "In r²SCAN+rVV10, a gap as narrow as this crystal's is often half the real one, or less."]}, "run_times": {"this_property": ["r²SCAN single point, 2 runs (4 atoms): 7 s (4×4×4 k-mesh) and 8 s (7×7×7 k-mesh) on 4 vCPUs (AMD EPYC).", "r²SCAN single point with band energies, 6 runs (4 atoms, 6×6×6 k-mesh): from 9 s (bands at 19 k-points) to 11 s (bands at 51 k-points) on 4 vCPUs (AMD EPYC), summing to 60 s.", "r²SCAN+SOC single point with band energies (4 atoms, 6×6×6 k-mesh, bands at 20 k-points): 21 s on 4 vCPUs (Intel Xeon).", "r²SCAN+SOC single point with band energies, 3 runs (4 atoms, 6×6×6 k-mesh): from 13 s (bands at 85 k-points) to 27 s (bands at 255 k-points) on 16 vCPUs (Intel Xeon), summing to 59 s.", "BoltzTraP2, band interpolation and Boltzmann transport (4 atoms, 8 bands, 481 irreducible k-points): 22 s on 4 vCPUs (AMD EPYC).", "BoltzTraP2, band interpolation and search for valleys (4 atoms, 8 bands, 481 irreducible k-points): 23 s on 4 vCPUs (AMD EPYC).", "Together these used 25 vCPU-minutes."]}}